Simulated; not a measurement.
{"material": "amorphous SiO₂/largely crystalline HfO₂ with an oxide layer of 50% Mg and 50% Sc", "family": "dipole layers between amorphous silica and largely crystalline hafnia", "design": {"dopant": "Sc", "codopant": "Mg", "share": 50}, "added_cations_1e14_per_cm2": {"Mg": 3.63, "Sc": 3.63}, "method": "Learned potentials made this structure. NEP89 quenched the two films, and PET-MAD relaxed them, and then, with every mass set to 25 u, melted the middle of the stack at 5000 K, held it at 3200 K for 4.5 ps, cooled it to 1400 K in 9 ps and then to 100 K, and relaxed it. r²SCAN at 500 eV (PAW, Γ point, dipole correction) then relaxed it for up to 12 steps, towards 0.12 eV/Å. Atoms tagged 0 stayed where the potentials put them, and those tagged 2 moved as one body. The undoped stacks' and crystalline oxides' values were calculated beforehand in the DFT code, with the same PAW files. A threshold shift is the vacuum step of a blank, which is the same stack with a layer of HfO₂, less this stack's.", "check_against_measurements": "This method missed its check: for six elements, differences between mean shifts were 0.32 V off, where 0.25 was allowed and predicting no change gives 0.44. That supports a large change's direction, and not its size. The other quantities are unchecked. Measured with Sc alone, in other stacks: −0.05 V for a whole film of its oxide, with fixed charge taken out (Adachi et al., ECS Transactions 11(4), 157, 2007).", "limits": "There is no silicon channel, gate metal or fixed charge, and the layer was put at the interface by hand. The potentials have no explicit long-range electrostatics. PET-MAD's energies favour large dipoles more than r²SCAN's do, so it probably exaggerates differences between layers. The slab's free faces can set its gap. The melt's height is fixed by an assumed volume for each oxide, which the added thickness mostly repeats.", "note": "This is one small glass. Its step scatters from glass to glass by 0.6 to 1.2 V, depending on the layer, so only the mean of many is a prediction. A state's shares are as the DFT code divides it among the atoms, and another division would give other shares.", "zero_of_the_shifts": "The blank only adds HfO₂ to HfO₂, which should shift nothing, yet its vacuum step lies 0.26 ± 0.05 V from that of the stack with no layer, for an unknown cause. So the zero of these shifts is unsure by about that much, and those from the blank were mostly more negative than the measured ones.", "threshold_shift_of_all_cells_V": {"mean": -0.277, "standard_error": 0.072, "cells": 128, "mean_from_the_stack_with_no_layer": -0.012}, "r2SCAN": {"vacuum_step_hafnia_less_silica_eV": -2.739, "slab_gap_eV": 2.887, "highest_filled_state_shares": {"O": 0.95, "Si": 0.04, "Hf": 0.0, "Mg": 0.01, "Sc": 0.0}, "lowest_empty_state_shares": {"O": 0.39, "Si": 0.0, "Hf": 0.57, "Mg": 0.0, "Sc": 0.04}, "threshold_shift_V": 1.214, "largest_force_left_eV_per_angstrom": 0.112, "dopants": {"Mg": {"effective_coordination_number": 3.89, "oxygen_bond_angstrom": 1.988, "share_of_its_oxygens_on_Si": 0.43, "share_of_its_oxygens_on_Hf": 0.57}, "Sc": {"effective_coordination_number": 4.37, "oxygen_bond_angstrom": 2.011, "share_of_its_oxygens_on_Si": 0.33, "share_of_its_oxygens_on_Hf": 0.72}}, "Si_O_Si_bridges": 41, "oxygens_on_one_Si": 14, "O_O_bonds": 0}, "structure_from_the_learned_potentials": {"cell_angstrom": [10.5, 10.5, 28.0], "elements": "O Si Si O O O Si O O O O Si O Si Si O Si Si O O O Si Si O O O O O O O O O Si O O O Si Si O O O Si O O O O Si O Si O Si O O O O Si O O Si Si O O Si Si O O Si O Si O O O Hf O O Hf O O Hf O O O Hf Hf Hf O O Hf O O Hf O O Hf O O O Hf O O O O O O Hf Hf O O O O O O O O O O O Hf Hf O O O O O O Hf Hf O O Hf O O Hf Hf Hf O O O O Hf O Hf Hf Hf Mg Sc Mg Sc O O O Sc O O O O O Mg Sc Mg O O", "tags": "110111100111101011111011101101111001010000000011000001100111110010010000122122112221122122111222111111122111211212221221112122122211222221111221111111111111111111", "positions_angstrom": [[1.407, 2.411, 9.26], [1.672, 8.165, 9.334], [0.545, 3.571, 8.653], [2.347, 1.7, 11.97], [0.01, 4.691, 9.648], [9.43, 5.557, 11.639], [5.68, 2.427, 11.432], [4.433, 6.752, 5.066], [5.133, 9.379, 5.562], [9.29, 9.401, 10.485], [4.853, 5.478, 9.298], [0.339, 5.764, 10.788], [8.97, 0.401, 12.632], [8.955, 9.348, 6.703], [5.7, 9.07, 11.89], [5.259, 4.156, 5.122], [2.175, 5.113, 13.192], [8.869, 9.341, 12.052], [7.249, 2.125, 11.681], [5.199, 1.587, 10.102], [7.25, 0.248, 14.995], [8.358, 6.497, 7.956], [0.399, 8.71, 14.249], [4.956, 1.91, 12.872], [5.134, 3.902, 11.406], [4.256, 7.725, 7.503], [0.583, 7.27, 10.236], [8.608, 6.653, 9.534], [6.817, 6.023, 7.88], [5.616, 5.403, 16.966], [1.99, 8.648, 13.873], [7.302, 8.973, 12.137], [5.782, 0.263, 9.33], [9.848, 2.943, 7.679], [9.446, 10.3, 7.917], [4.917, 7.685, 12.234], [4.066, 5.213, 5.5], [3.305, 2.133, 13.099], [5.896, 3.523, 7.532], [5.955, 1.586, 5.607], [10.474, 4.151, 5.389], [6.244, 3.152, 5.986], [1.408, 8.662, 7.74], [2.59, 8.597, 5.499], [10.284, 9.016, 5.777], [8.441, 7.936, 7.276], [8.063, 5.614, 10.678], [9.646, 2.851, 12.538], [6.064, 0.06, 6.22], [7.864, 3.404, 5.8], [1.165, 8.214, 6.206], [2.559, 4.74, 5.052], [1.379, 4.453, 7.556], [7.373, 0.301, 9.339], [3.217, 1.221, 14.461], [1.242, 4.994, 6.004], [0.971, 6.608, 6.035], [2.708, 6.87, 9.236], [8.836, 1.792, 11.71], [8.949, 0.094, 9.423], [5.376, 9.543, 10.354], [7.31, 4.405, 9.755], [9.262, 3.897, 6.464], [3.867, 6.323, 8.293], [2.019, 9.516, 10.085], [5.434, 0.229, 7.72], [4.122, 8.143, 5.905], [9.457, 1.424, 10.244], [6.134, 4.733, 8.594], [9.126, 5.378, 7.106], [7.634, 10.082, 6.063], [3.843, 5.244, 7.099], [7.214, 5.709, 15.663], [5.513, 7.656, 21.131], [5.511, 10.379, 20.937], [4.27, 4.466, 15.592], [9.012, 7.655, 21.129], [7.264, 5.169, 22.892], [10.325, 7.619, 17.407], [5.799, 0.588, 17.088], [9.015, 10.378, 20.938], [0.262, 2.728, 22.942], [9.012, 3.876, 22.519], [8.938, 5.027, 18.821], [5.253, 0.789, 14.858], [3.761, 5.17, 22.892], [9.01, 2.405, 21.129], [3.871, 8.132, 14.013], [3.761, 7.978, 22.944], [7.262, 2.728, 22.948], [9.117, 10.466, 18.77], [0.234, 1.211, 19.288], [5.755, 5.209, 14.332], [9.014, 9.125, 22.521], [0.263, 7.977, 22.944], [0.263, 10.42, 22.895], [5.806, 8.445, 17.934], [1.916, 5.289, 18.622], [3.901, 6.88, 15.657], [3.424, 9.204, 18.353], [8.39, 4.293, 15.132], [2.958, 4.378, 17.178], [7.277, 6.202, 19.362], [0.261, 5.17, 22.892], [2.013, 3.875, 22.519], [6.886, 9.143, 16.261], [3.867, 6.161, 19.154], [7.251, 7.605, 15.175], [7.262, 10.418, 22.895], [3.77, 1.065, 19.315], [1.874, 6.972, 17.559], [9.014, 5.129, 20.935], [5.2, 2.735, 15.668], [2.013, 10.378, 20.938], [5.513, 5.13, 20.936], [5.513, 2.404, 21.132], [7.202, 0.729, 19.266], [5.513, 3.876, 22.519], [7.262, 6.54, 21.419], [0.123, 10.196, 14.814], [8.865, 6.153, 17.178], [0.091, 6.395, 19.254], [2.013, 2.404, 21.13], [7.397, 3.721, 18.456], [3.762, 2.728, 22.945], [3.762, 1.289, 21.42], [3.988, 7.452, 17.519], [7.263, 7.977, 22.946], [2.011, 5.129, 20.936], [2.013, 9.125, 22.52], [8.57, 8.993, 17.474], [0.381, 9.261, 18.516], [0.261, 6.54, 21.418], [5.513, 9.126, 22.521], [0.261, 1.289, 21.419], [2.012, 7.656, 21.128], [3.762, 10.419, 22.896], [1.748, 1.096, 17.108], [0.238, 4.034, 18.322], [1.98, 0.069, 18.765], [9.879, 8.475, 12.973], [7.261, 1.29, 21.421], [3.762, 6.54, 21.418], [5.267, 10.267, 18.815], [9.119, 0.895, 14.69], [5.84, 4.976, 18.924], [1.496, 0.95, 15.181], [9.981, 3.955, 14.106], [1.032, 5.152, 14.29], [4.999, 9.89, 13.128], [3.382, 6.16, 13.304], [0.18, 2.332, 17.289], [4.817, 9.339, 15.522], [8.941, 1.319, 17.283], [3.099, 3.719, 13.648], [1.568, 5.182, 11.702], [0.057, 7.718, 15.477], [7.098, 2.017, 17.547], [5.277, 5.608, 12.343], [1.89, 0.927, 10.278], [0.043, 2.351, 15.258], [6.99, 6.142, 11.705]]}, "structure_after_r2SCAN": {"cell_angstrom": [10.5, 10.5, 28.0], "elements": "O Si Si O O O Si O O O O Si O Si Si O Si Si O O O Si Si O O O O O O O O O Si O O O Si Si O O O Si O O O O Si O Si O Si O O O O Si O O Si Si O O Si Si O O Si O Si O O O Hf O O Hf O O Hf O O O Hf Hf Hf O O Hf O O Hf O O Hf O O O Hf O O O O O O Hf Hf O O O O O O O O O O O Hf Hf O O O O O O Hf Hf O O Hf O O Hf Hf Hf O O O O Hf O Hf Hf Hf Mg Sc Mg Sc O O O Sc O O O O O Mg Sc Mg O O", "tags": "110111100111101011111011101101111001010000000011000001100111110010010000122122112221122122111222111111122111211212221221112122122211222221111221111111111111111111", "positions_angstrom": [[1.418, 2.446, 9.296], [1.65, 8.143, 9.318], [0.545, 3.571, 8.653], [2.071, 1.627, 11.985], [-0.152, 4.68, 9.568], [9.35, 5.571, 11.635], [5.5, 2.397, 11.355], [4.433, 6.752, 5.066], [5.133, 9.379, 5.562], [9.185, 9.401, 10.436], [4.867, 5.511, 9.312], [0.212, 5.744, 10.697], [8.781, 0.441, 12.546], [8.955, 9.348, 6.703], [5.51, 9.066, 11.763], [5.259, 4.156, 5.122], [1.973, 5.11, 13.036], [8.666, 9.379, 11.967], [7.062, 2.115, 11.618], [5.036, 1.505, 10.073], [6.928, 0.17, 14.818], [8.358, 6.497, 7.956], [0.102, 8.712, 14.158], [4.732, 1.924, 12.791], [4.918, 3.849, 11.268], [4.256, 7.725, 7.503], [0.526, 7.242, 10.173], [8.53, 6.661, 9.556], [6.817, 6.023, 7.88], [5.279, 5.444, 16.72], [1.692, 8.711, 13.778], [7.101, 9.025, 12.045], [5.705, 0.229, 9.3], [9.848, 2.943, 7.679], [9.446, 10.3, 7.917], [4.764, 7.674, 12.086], [4.066, 5.213, 5.5], [3.089, 2.162, 13.01], [5.896, 3.523, 7.532], [5.955, 1.586, 5.607], [10.474, 4.151, 5.389], [6.244, 3.152, 5.986], [1.408, 8.662, 7.74], [2.59, 8.597, 5.499], [10.284, 9.016, 5.777], [8.441, 7.936, 7.276], [7.972, 5.617, 10.691], [9.451, 2.934, 12.341], [6.064, 0.06, 6.22], [7.864, 3.404, 5.8], [1.165, 8.214, 6.206], [2.559, 4.74, 5.052], [1.379, 4.453, 7.556], [7.292, 0.301, 9.361], [2.985, 1.336, 14.429], [1.242, 4.994, 6.004], [0.971, 6.608, 6.035], [2.699, 6.856, 9.239], [8.661, 1.814, 11.597], [8.869, 0.1, 9.381], [5.244, 9.464, 10.21], [7.264, 4.389, 9.775], [9.262, 3.897, 6.464], [3.867, 6.323, 8.293], [1.992, 9.474, 10.108], [5.434, 0.229, 7.72], [4.122, 8.143, 5.905], [9.354, 1.444, 10.169], [6.134, 4.733, 8.594], [9.126, 5.378, 7.106], [7.634, 10.082, 6.063], [3.843, 5.244, 7.099], [6.884, 5.669, 15.382], [5.065, 7.571, 20.855], [5.064, 10.294, 20.661], [4.014, 4.374, 15.426], [8.564, 7.57, 20.853], [6.816, 5.085, 22.616], [9.914, 7.578, 17.227], [5.389, 0.493, 16.829], [8.567, 10.294, 20.662], [-0.186, 2.644, 22.666], [8.565, 3.792, 22.243], [8.51, 4.967, 18.546], [4.957, 0.708, 14.68], [3.314, 5.085, 22.616], [8.563, 2.32, 20.853], [3.558, 8.103, 13.772], [3.314, 7.893, 22.668], [6.814, 2.643, 22.671], [8.667, 10.475, 18.477], [-0.209, 1.184, 19.008], [5.392, 5.157, 14.11], [8.566, 9.041, 22.245], [-0.185, 7.893, 22.668], [-0.184, 10.336, 22.618], [5.391, 8.387, 17.71], [1.526, 5.221, 18.364], [3.521, 6.829, 15.401], [2.994, 9.177, 18.002], [8.084, 4.272, 14.861], [2.682, 4.321, 17.009], [6.851, 6.13, 19.101], [-0.186, 5.086, 22.616], [1.565, 3.791, 22.243], [6.514, 9.041, 16.037], [3.454, 6.125, 18.923], [6.915, 7.56, 14.906], [6.814, 10.334, 22.618], [3.332, 0.998, 19.055], [1.474, 6.901, 17.338], [8.566, 5.045, 20.659], [5.119, 2.741, 15.631], [1.566, 10.294, 20.661], [5.065, 5.045, 20.66], [5.065, 2.32, 20.856], [6.77, 0.681, 18.995], [5.065, 3.792, 22.243], [6.814, 6.456, 21.142], [-0.222, 10.174, 14.757], [8.438, 6.122, 16.935], [-0.347, 6.339, 19.007], [1.565, 2.319, 20.853], [6.987, 3.673, 18.161], [3.315, 2.644, 22.669], [3.314, 1.205, 21.144], [3.578, 7.39, 17.259], [6.815, 7.893, 22.67], [1.564, 5.045, 20.66], [1.565, 9.041, 22.244], [8.167, 8.946, 17.257], [-0.048, 9.23, 18.292], [-0.186, 6.455, 21.142], [5.066, 9.041, 22.245], [-0.187, 1.205, 21.143], [1.564, 7.571, 20.852], [3.315, 10.335, 22.619], [1.348, 1.061, 16.848], [-0.162, 4.005, 18.035], [1.556, 0.016, 18.479], [9.618, 8.459, 12.879], [6.814, 1.205, 21.144], [3.314, 6.456, 21.142], [4.839, 10.206, 18.539], [8.78, 0.901, 14.644], [5.417, 4.91, 18.65], [1.17, 0.971, 14.89], [9.73, 4.055, 13.869], [0.85, 5.177, 14.147], [4.715, 9.911, 12.924], [3.119, 6.216, 12.987], [-0.209, 2.301, 17.016], [4.498, 9.254, 15.276], [8.517, 1.292, 16.934], [2.909, 3.751, 13.517], [1.404, 5.028, 11.549], [-0.258, 7.659, 15.32], [6.617, 2.061, 17.075], [5.054, 5.618, 12.083], [1.812, 0.885, 10.236], [-0.266, 2.385, 15.009], [6.884, 6.089, 11.734]]}, "run_times": ["melt and quench of 2 cells with the learned potential PET-MAD, 64 runs (162 atoms): 2,001 to 4,975 s each on 4 vCPUs (AMD EPYC, Intel Xeon).", "r²SCAN relaxation, 128 runs (162 atoms): 108 to 693 s each on 16 vCPUs (AMD EPYC, Intel Xeon).", "HSE06 single point, 4 runs (162 atoms): 415 to 692 s each on 16 vCPUs (AMD EPYC)."]}